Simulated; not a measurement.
{"material": "amorphous Si₅₈Ca₁₆Ti₁₅Al₁₁ oxide", "nominal_atomic_percent": {"Al": 3.95, "Ca": 5.75, "O": 64.09, "Si": 20.83, "Ti": 5.39}, "how_its_cells_were_made": "The learned potential PET-MAD-S 1.6 cooled 6 melts of about 101 atoms (starting temperature 3600 to 4400 K) at 78 to 96 K/ps, with its pressure corrected to DFT's, to 45% of their starting temperature, and then to 300 K in a few ps. VASP, in r²SCAN+rVV10 without spin, then relaxed each glass's atoms and volume at 0 K. Springs kept the hot anions from pairing. So fast a quench leaves more disorder than a real glass has, and the composition may really crystallise or unmix.", "cell": "Number 3 of 6. One cell's values scatter about the glass's.", "atoms_in_the_cell": {"Al": 4, "Ca": 6, "O": 64, "Si": 21, "Ti": 5}, "structure": {"method": "A learned potential's quench, last relaxed in r²SCAN+rVV10 by our DFT code.", "cubic_cell_side_angstrom": 11.189, "positions_angstrom": {"Al": [[1.99, 10.27, 3.87], [8.88, 9.53, 10.86], [5.65, 0.99, 8.18], [1.99, 0.94, 0.14]], "Ca": [[3.68, 0.63, 5.9], [9.64, 8.89, 2.95], [10.96, 2.15, 8.59], [9.92, 2.1, 2.04], [2.13, 4.27, 6.04], [9.1, 1.25, 5.35]], "O": [[4.83, 4.64, 7.16], [8.65, 9.28, 7.14], [0.03, 9.22, 6.35], [3.65, 7.1, 0.06], [8.74, 3.81, 5.36], [0.07, 5.0, 5.11], [3.51, 1.11, 0.9], [1.58, 11.06, 5.38], [4.75, 4.84, 0.94], [0.34, 5.92, 9.55], [0.63, 10.25, 2.76], [6.49, 8.27, 8.05], [0.07, 5.75, 1.54], [10.69, 2.59, 4.1], [7.79, 9.06, 0.98], [7.08, 6.36, 4.98], [0.36, 6.57, 7.19], [3.58, 9.62, 9.81], [6.05, 2.22, 6.99], [3.37, 0.15, 3.58], [4.6, 6.82, 4.2], [8.78, 5.22, 9.85], [0.38, 0.99, 1.01], [2.5, 6.38, 2.73], [10.23, 9.76, 0.82], [3.96, 8.87, 7.28], [1.76, 1.78, 9.86], [6.93, 3.88, 0.03], [3.8, 2.8, 5.62], [8.74, 6.78, 1.63], [5.83, 2.54, 2.0], [1.85, 10.43, 7.85], [1.78, 2.67, 7.53], [0.25, 7.45, 3.42], [8.86, 11.09, 10.07], [3.67, 3.52, 9.28], [8.7, 8.35, 9.63], [1.89, 8.02, 8.84], [6.05, 3.82, 4.93], [2.76, 8.75, 4.04], [5.74, 10.74, 7.15], [8.69, 6.69, 7.61], [2.68, 5.63, 8.13], [10.22, 4.04, 7.75], [6.28, 6.89, 0.46], [10.75, 0.56, 7.01], [8.07, 1.71, 3.34], [5.03, 5.73, 9.59], [9.38, 4.12, 0.91], [9.7, 7.67, 5.17], [1.34, 8.05, 1.01], [3.94, 9.5, 1.45], [6.71, 7.92, 2.98], [6.55, 1.13, 9.64], [6.09, 0.05, 2.47], [6.91, 4.84, 2.52], [1.63, 10.36, 0.13], [5.92, 8.71, 5.47], [8.86, 2.52, 10.06], [7.87, 1.26, 0.86], [2.14, 6.58, 5.29], [9.44, 4.91, 3.3], [3.89, 1.14, 8.28], [9.31, 10.24, 4.75]], "Si": [[2.8, 2.26, 8.7], [10.12, 4.01, 4.54], [2.86, 9.27, 8.42], [8.13, 8.09, 8.16], [6.06, 7.48, 4.41], [1.36, 6.54, 8.5], [7.94, 1.15, 10.41], [0.71, 10.68, 6.69], [5.19, 3.34, 6.21], [8.45, 3.97, 10.72], [3.03, 7.19, 4.06], [4.92, 6.15, 11.16], [9.69, 5.47, 1.79], [5.58, 9.14, 7.02], [6.96, 1.38, 2.24], [7.28, 7.63, 1.47], [6.06, 4.03, 1.41], [9.63, 9.15, 5.88], [1.09, 6.92, 2.11], [0.39, 10.52, 1.19], [4.09, 4.91, 8.58]], "Ti": [[0.22, 6.85, 5.31], [2.92, 8.77, 0.18], [7.41, 4.73, 4.32], [9.96, 5.59, 8.44], [4.3, 11.18, 2.05]]}}, "density": {"method": "The volume that VASP's r²SCAN+rVV10 gave after the learned potential's quench.", "known_error": "It was 4% from the measured density (root mean square) in 45 oxide glasses and dense films.", "g_per_cm3": 2.61}, "thermal_conductivity": {"method": "Calculated by the harmonic theory of Allen and Feldman, in r²SCAN+rVV10 without spin, by our plane-wave PAW DFT code. That relaxed the cell's atoms again at its volume, to 0.003 eV/Å, and found its force constants by perturbation theory, at 500 eV and Γ. They were interpolated to 4×4×4 wavevectors, with the long-ranged forces of the Born charges. A mode's diffusivity sums its couplings to the others by the heat flux, and we gave that sum's delta function a Gaussian's standard deviation of 1.4 meV, which is four spacings of the lower half of the modes. The modes have Bose–Einstein statistics, and the structure is frozen at every temperature. Anharmonicity, the long free paths of sound waves, any electrons' heat and a film's interfaces are left out.", "known_error": "It usually reads low, and it failed its check on films. For about 55 bulk oxide glasses at room temperature, it gave a median 0.8 of the measured value, and 0.65 to 1.1 for eight in ten. About a quarter of those were measured as diffusivities, which we multiplied by our own heat capacities. For 19 oxide and nitride films the median was 0.8 too, but that range was 0.5 to 1.6, and it predicted the changes between one laboratory's films no better than assuming none. In–Zn and In–Ga–Zn oxides read 0.45 to 0.75, and no oxide of Hf or Zr could be checked. Other temperatures are nearly unchecked, and the cold values can be much lower still, as Si₃N₄'s was at 100 K.", "at_300_k_w_per_m_k": 0.829, "along_x_y_and_z_at_300_k_w_per_m_k": [0.886, 0.791, 0.81], "by_temperature_w_per_m_k": {"100 K": 0.44, "150 K": 0.597, "200 K": 0.701, "250 K": 0.774, "300 K": 0.829, "400 K": 0.904, "500 K": 0.95, "600 K": 0.98}}, "dielectric_response": {"method": "Perturbation theory in r²SCAN+rVV10 by our DFT code, on a shifted 2×2×2 mesh, with the ions' part from the harmonic modes at Γ. One soft mode can dominate that part in a cell.", "known_error": "These weren't themselves checked against measurements. In 356 oxide cells both constants were a median 2% above those of a method in VASP, whose static constant erred by about 25% against measured oxides. That one was 1.6 to 1.8 times too high for five of nine films with much La or Zr, and only 0.4 to 0.6 of the four highest measured constants, those of Nb₂O₅, SrTa₂O₆, LaLuO₃ and a bismuth borate.", "electronic_dielectric_constant": 2.61, "static_dielectric_constant": 6.78, "mean_born_charges_e": {"Al": 2.7, "Ca": 2.39, "O": -1.77, "Si": 3.27, "Ti": 3.91}}, "run_times": ["r²SCAN+rVV10 relaxation, perturbation theory with a field and Allen–Feldman sums in our DFT code (100 atoms): 495 s on 16 vCPUs (AMD EPYC)."]}